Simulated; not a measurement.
{"formula": "AgAsS2", "space_group": "R-3", "property": "band gap's change with temperature", "method": {"name": "the non-adiabatic theory of Allen, Heine and Cardona, with r²SCAN's electrons and harmonic phonons from displaced atoms in a supercell, and a learned potential's thermal expansion", "program": "VASP 6.6.1, with our DFT code for the Born charges, the electronic permittivity and the expansion's effect on the gap; UPET 0.3.1 for the learned potentials; phonopy 4.13.0 to test the phonons; and our own scripts for the force constants, the longest polar waves, Fröhlich's estimate and the expansion", "known_error": "In our tests on tetrahedral group IV, III–V and II–VI semiconductors, 12 slopes near 300 K were typically 12% off measurement, mostly too gentle, and 15 zero-point shifts 40% off (most against the values in Miglio et al., arXiv:2011.12765), mostly too large in size, but other crystals may err far more: in LiH the method missed nearly all of the gap's measured fall from 0 to 300 K."}, "notes": ["Each shift, and each change of the cell, is from the static crystal, whose atoms are at rest. A band edge's shift is positive upward in energy. The edges' wave vectors are the ground state's, and a real or warm crystal may order its valleys otherwise. Excitons, spin–orbit coupling and the phonons' anharmonicity are left out.", "The thermal expansion is by the quasi-harmonic approximation to first order, in the learned potential PET-OMAD, on a structure that the potential relaxed and DFT didn't. Its strains are put on the cell that is given, and DFT gives their effect on the gap.", "Such potentials' expansions are typically 10 to 20% off measurement, and sometimes far more, and they often err on which axis expands more.", "The phonons were calculated in one supercell, of 48 atoms and with one wave vector for its electrons, and interpolated to a mesh of 10×10×10, with a correction for longer polar waves.", "A broadening of the levels by 20 meV leaves the polar phonons' part of the slope unsure by about 20%, and usually too steep.", "The real gap of some compounds of Ag widens with warming. If this is such a crystal, even the slope's sign may be wrong. After our tests, and with our DFT code, this method gave PbTe +0.03 meV/K in all and −0.08 at a fixed lattice, against a measured +0.3 to +0.5 (quoted in arXiv:1809.02643).", "Fröhlich's binding, αħω, is what the field of the polar phonons alone would give a carrier at its band edge, and is only for comparison. Its mass is the square of the mean of √m over directions and over the edge's bands, a polar phonon's energy from the edge.", "A band edge's k is in the reciprocal vectors of the cell that is given.", "The gap at 300 K is the ground state's gap plus the shift, so it has that gap's error.", "The remaining notes are on the crystal's structure and ground state.", "r²SCAN puts Cu's and Ag's filled d levels too high, so such a compound's gap is typically 0.6 to 1.1 eV too narrow, and can close."], "caution": "Some of these results are doubtful; see the notes after them.", "values": {"slope_at_300_K_meV_per_K": -0.61, "zero_point_shift_meV": -148, "shift_at_300_K_meV": -272, "change_from_0_to_300_K_meV": -124, "band_gap_at_300_K_in_r²SCAN_eV": 1.44, "by_vibrations_at_a_fixed_lattice": {"slope_at_300_K_meV_per_K": -0.75, "zero_point_shift_meV": -165, "shift_at_300_K_meV": -323}, "by_thermal_expansion": {"slope_at_300_K_meV_per_K": 0.14, "zero_point_shift_meV": 17, "shift_at_300_K_meV": 51}, "valence_edge_at_a_fixed_lattice": {"at": "a point near k = (0.87, −0.5, 0.07)", "slope_at_300_K_meV_per_K": 0.27, "zero_point_shift_meV": 53, "shift_at_300_K_meV": 113}, "conduction_edge_at_a_fixed_lattice": {"at": "the zone-boundary point k = (0.5, 0, 0.5)", "slope_at_300_K_meV_per_K": -0.48, "zero_point_shift_meV": -112, "shift_at_300_K_meV": -210}, "frohlich_coupling": {"hole": 1.5, "electron": 1.7}, "frohlich_binding_meV": {"hole": 34, "electron": 38}, "frohlich_mass_m_e": {"hole": 2.0, "electron": 2.5}, "mean_electronic_permittivity": 7.7, "mean_static_permittivity": 11.5, "mean_polar_phonon_meV": 22, "mean_phonon_meV": 21, "rms_displacement_along_one_axis_pm": {"S": {"0 K": 5.7, "300 K": 13.3}, "As": {"0 K": 4.7, "300 K": 12.8}, "Ag": {"0 K": 5.5, "300 K": 17.4}}, "volume_change_in_a_learned_potential_percent": {"0 K": 0.54, "300 K": 1.84}, "axes_change_at_300_K_in_a_learned_potential_percent": {"a": 0.67, "c": 0.49}}, "measured": ["Measured on AgAsS2 (phase not stated): band gap 2.11 eV (295 K, indirect, polarization parallel to crystal axis, indirect absorption edge).", "Measured on AgAsS2 (phase not stated): band gap 2.08 eV (295 K, indirect, polarization perpendicular to crystal axis, indirect absorption edge)."], "structure": {"cell": {"a": 13.924, "c": 9.473}, "sites": [["Ag", "18f", -0.0013, 0.4144, 0.1805], ["As", "18f", 0.0443, 0.8801, 0.7995], ["S", "18f", 0.0244, 0.5839, 0.329], ["S", "18f", 0.0424, 0.8811, 0.3161]], "relaxed_in": "r²SCAN", "starting_structure": "a measured one from the Crystallography Open Database"}, "ground_state": {"method": "r²SCAN", "program": "our DFT code", "energy_above_hull_meV_per_atom": 0, "band_gap_eV": 1.71, "magnetic_order": "none"}, "notes_on_the_results": {"notes": ["A second learned potential, PET-MAD, gives its own expansion, likewise of a structure that it relaxed, which moves the gap by +14 meV at 0 K and +53 meV at 300 K, with a slope of +0.163 meV/K.", "Halving that mesh moves the shifts at 0 and 300 K by 5 and 2 meV, and the slope by 0.01 meV/K.", "The valence edge's shift was taken 0.06 Å⁻¹ from it, at the nearest point that the sums' meshes hold, which makes it less sure.", "The conduction edge's shift was taken 0.08 Å⁻¹ from it, at the nearest point that the sums' meshes hold, which makes it less sure.", "In VASP's runs for the vibrations, the gap between the wave vectors of the ground state's edges is 1.71 eV before any shift."]}, "run_times": {"this_property": ["Our DFT code, r²SCAN single point (24 atoms, 28 k-points): 14 s on 4 vCPUs (AMD EPYC).", "Our DFT code, r²SCAN single point, 7 runs (24 atoms, 100 k-points): 11 to 14 s each on 16 vCPUs (AMD EPYC), summing to 85 s.", "Our DFT code, r²SCAN DFPT permittivity and Born charges with their ground state (24 atoms, 28 k-points, further k-points of its own for the field's response): 52 s on 16 vCPUs (AMD EPYC).", "The learned potential PET-OMAD, relaxation, and quasi-harmonic phonons in supercells (24-atom unit cell): 4.2 min on 4 vCPUs (AMD EPYC).", "Our DFT code, r²SCAN single point with band energies, 7 runs (24 atoms, 3×3×3 k-mesh): from 8 s (bands at 14 k-points) to 13 s (bands at 32 k-points) on 16 vCPUs (AMD EPYC), summing to 74 s.", "The learned potential PET-MAD, relaxation, and quasi-harmonic phonons in supercells (24-atom unit cell): 5.5 min on 4 vCPUs (AMD EPYC).", "Our DFT code, r²SCAN single point with band energies (24 atoms, 3×3×3 k-mesh, bands at 1 k-point): 15 s on 4 vCPUs (AMD EPYC)."]}}